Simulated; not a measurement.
{"film": "amorphous InGaZnO₄ of low density (5.53 g/cm³)", "defect": "an oxygen vacancy", "method": "Plane-wave PAW DFT in VASP 6.6.1, with the potentials In_d, Ga_d_GW, Zn, O and H, at 450 eV, in a periodic amorphous cell of about 72 metal atoms, made self-consistent at the one k-point (¼, ¼, ¼). Each run begins with a rough one in PBEsol, which in a charged cell gives a BRMIX warning, as it starts from neutral atoms. Every run is a single point at a structure that r²SCAN relaxed in our DFT code, in a cell that a learned potential had quenched. A defect's structure is a minimum from a search about one site. It needn't be the lowest there, nor its charge the stable one. The cell has one defect for about 100 O, and a uniform background cancels any charge. Its O are matched to the perfect film's by the least movement, which also names any vacant site, and a distance from the defect is from the nearest of that site and its H. r²SCAN and LAK are meta-GGAs, and HSE06 is a screened hybrid. A quadrupole coupling, as NMR sees it, is C_Q = eQV_zz/h, where V_zz is the largest principal value in size of the electric field gradient at the nucleus, with the atoms at rest and no spin. η is that tensor's asymmetry, from 0 to 1, and near 1 the sign of C_Q means little. Q is 2.85783 for ²H, −25.58 for ¹⁷O, 772 for ¹¹⁵In, 107 for ⁷¹Ga and 122 for ⁶⁷Zn, in mb (Pyykkö, Mol. Phys. 116, 1328, 2018), the last good to 8%. The cores are frozen, so their polarisation is left out. The atoms described are any H, any hydroxyl's O, the nearest metal to any H on metal and, where electrons are trapped, the nearby metal or pair of metals whose spheres gain most s electrons in r²SCAN. Beside an H, those must also match the metals that hold the electrons in our DFT code. If that leaves no O or no metal, the most changed one is added, which is that within 4 Å whose 1s level the defect moves most, up or down. In, Ga and Zn count as bonded to O within 2.65, 2.35 and 2.5 Å, and to H within 2.45, 2.2 and 2.25, and H to O within 1.3.", "film's_making": "The film is modelled by 8 cubic, periodic and stoichiometric cells of 168 atoms, with no surface and no hydrogen of their own. A learned potential cooled each from a melt, at 10 K/ps from 1,900 to 700 K, in a swollen box that it then released, which left it less dense, with wider voids. r²SCAN relaxed the cells to zero pressure, though a cube keeps a shear stress of about 1 GPa, and aged them: it put a vacancy (neutral, and +2) or a proton at each O, or a hydride beside each metal atom, relaxed, undid that and relaxed again, and kept any form that was over 0.04 eV lower with no O–O or metal–metal bond. A wider search can still find lower ones. A sputtered or ALD film isn't made so, and its structure may differ.", "known_errors": "Against PySCF's r²SCAN with all electrons in 11 small molecules, the gradients at In, Ga and Zn were on average 10 to 12% too small with the usual potentials, and 2 to 4% with semicore ones, which free the next s and p shells. With either they were about 4% too small at O, and 3% too large at H. In four cells of amorphous InGaZnO₄, semicore potentials raised In's by 10%, Ga's by 9% and Zn's by 4%. No value here is corrected for that. In five defects' cells with the usual potentials, a cutoff of 600 eV or four k-points moved an element's in r²SCAN by under 1% on average. No larger cell was tried, and no second code has repeated a film.", "lab_check": "Against seven measured couplings of Zn, Ga and O in crystalline oxides and hydroxides, r²SCAN's median miss was 20%, which misses our bar of 15%, LAK's 20% and HSE06's 18%. r²SCAN's were 20 to 26% too small at three Ga, 43% at the one Zn, and up to 17% too large at three O. With semicore potentials, which we tried afterwards, its median miss was 18%. We found none at In or H, or in a film.", "series": "Quadrupole couplings: oxygen vacancies in amorphous InGaZnO₄ of low density (5.53 g/cm³)", "cell": {"name": "cell 4, site 114", "atoms_with_no_defect": "In24 Ga24 Zn24 O96", "side_Å": 13.16, "film's_density_g/cm³": 5.53}, "charge": "+2", "metals_about_the_vacant_site_in_the_perfect_film": "InGa2Zn", "atoms_within_4_Å_of_the_defect_or_described_below,_by_their_numbers_in_this_cell,_xyz_in_Å": "the vacant site: 0.00 0.00 0.00; O 147: -0.85 -0.30 -1.67; O 134: 2.27 -0.58 0.58; In 22: 1.05 0.31 2.16; Ga 24: -1.85 1.19 -1.11; Zn 66: -1.45 -1.88 -0.88; O 156: -2.25 1.04 0.67; Ga 35: 2.48 -0.05 -1.17; O 96: 0.26 2.14 1.77; O 94: 0.12 -1.36 2.79; O 105: 2.41 1.84 -1.18; Ga 33: -1.59 2.22 1.89; O 128: -0.97 2.69 -1.73; Zn 53: -1.48 -2.17 2.28; O 77: 2.01 -0.55 -2.87; O 104: -0.11 -3.14 -1.68; Zn 69: 0.98 2.88 -1.95; O 98: -1.88 -3.04 0.59; In 8: -0.08 -1.21 -3.45", "about_this_form": ["A wider search in r²SCAN has since found a lower form at this site and charge."], "nuclei": [{"nucleus": "¹⁷O of atom 77", "is": "the most changed O within 4 Å", "neighbours_(and_how_many_O_each_metal_has)": "Ga at 1.83 Å (4 O), Zn at 2.05 Å (5 O), Zn at 2.20 Å (5 O), In at 2.27 Å (6 O)", "from_the_defect_Å": 3.55, "in_the_perfect_film": "Ga at 1.80 Å (4 O), Zn at 1.99 Å (4 O), In at 2.17 Å (5 O)", "moved_from_there_Å": 0.8, "in_the_perfect_film_in_r²SCAN": {"C_Q_MHz": 4.75, "η": 0.69}, "C_Q_MHz": {"r²SCAN": -3.6, "LAK": -3.54, "HSE06": -3.63}, "η": {"r²SCAN": 0.33, "LAK": 0.35, "HSE06": 0.32}}, {"nucleus": "⁷¹Ga of atom 35", "is": "the most changed metal within 4 Å", "neighbours": "O at 1.83, 1.85, 1.89 and 1.90 Å; nearest metal Ga at 2.66 Å", "from_the_defect_Å": 2.74, "in_the_perfect_film": "O at 1.80, 1.86, 1.86 and 1.87 Å; nearest metal Zn at 3.01 Å", "moved_from_there_Å": 0.89, "in_the_perfect_film_in_r²SCAN": {"C_Q_MHz": -17.5, "η": 0.98}, "C_Q_MHz": {"r²SCAN": -22.5, "LAK": -22.6, "HSE06": -23.4}, "η": {"r²SCAN": 0.51, "LAK": 0.5, "HSE06": 0.51}}], "other_atoms_within_4_Å": {"columns": "the atom (and its neighbours), its distance from the defect in Å, C_Q in MHz in the perfect film in r²SCAN, the same here in r²SCAN, LAK and HSE06, and η here in r²SCAN", "rows": ["O 147 (InGaZn, was InGaZn2) 1.90 -3.95 4.62 4.26 4.84 0.67", "O 134 (InGa2) 2.41 5.74 6.47 6.00 6.69 0.31", "In 22 (4 O, was 5 O) 2.42 -216 -294 -289 -315 0.33", "Ga 24 (4 O, was 5 O) 2.46 6.6 9.5 9.4 9.9 0.80", "Zn 66 (4 O) 2.53 19.1 -33.9 -33.9 -35.9 0.36", "O 156 (Ga2, was Ga2Zn) 2.57 6.43 4.68 4.28 4.91 0.95", "O 96 (InGaZn) 2.79 4.86 4.96 4.61 5.17 0.45", "O 94 (InZn2) 3.10 4.94 5.68 5.12 5.94 0.52", "O 105 (Ga2Zn) 3.26 5.40 5.50 5.24 5.57 0.34", "Ga 33 (4 O) 3.32 -10.2 -15.0 -14.9 -15.7 0.60", "O 128 (Ga2Zn) 3.34 5.36 5.41 5.05 5.61 0.61", "Zn 53 (4 O) 3.48 29.4 30.1 30.6 30.6 0.53", "O 104 (InGaZn2, was GaZn2) 3.56 3.97 4.87 4.40 5.08 0.66", "Zn 69 (4 O) 3.62 -22.0 -23.0 -23.2 -24.2 0.50", "O 98 (Zn4, was Zn5) 3.62 2.78 1.72 1.59 1.74 0.42", "In 8 (6 O, was 5 O) 3.66 181 -142 -141 -150 0.81"]}, "run_times": ["r²SCAN ground state, with core levels and field gradients, in VASP, 2 runs (167 to 168 atoms): 605 to 648 s each on 16 vCPUs (AMD EPYC).", "LAK ground state, with core levels and field gradients, in VASP (167 atoms): 835 s on 16 vCPUs (AMD EPYC).", "HSE06 ground state, with core levels and field gradients, in VASP (167 atoms): 4,163 s on 16 vCPUs (Intel Xeon)."]}